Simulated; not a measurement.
{"formula": "Cu3Al", "space_group": "Pmmn", "property": "dilute substitutional solute", "of": {"solute": "Sr"}, "method": {"name": "r²SCAN supercell, relaxed in a fixed cell and corrected for its strain", "program": "dft", "known_error": "In pure non-magnetic metals, plain r²SCAN missed 22 measured heats of solution by 0.13 eV on average and up to 0.5, 32 changes of volume by 0.6 Å³ and up to 3.8, with transition metals' the worst, and 18 bindings with a vacancy by 0.07 eV and up to 0.2, and all three heats at saturation were 0.3 to 0.7 eV too high; no compound was checked."}, "notes": ["One atom of Sr took the place of one of Al or Cu in a supercell of 64 atoms that repeats every 9.8 Å, and the atoms were relaxed in the fixed cell. Each of three unlike sites was calculated.", "An element's sites are numbered in the order in which the structure lists them."], "structure": {"origin_choice": 2, "cell": {"a": 4.189, "b": 5.119, "c": 4.492}, "sites": [["Cu", "2a", 0.25, 0.25, 0.1661], ["Cu", "4e", 0.25, 0.0009, 0.6627], ["Al", "2b", 0.25, 0.75, 0.1632]], "relaxed_in": "r²SCAN", "starting_structure": "a calculated one from the Materials Project"}, "values": {"replaces": "Al", "heat_of_solution_from_its_element_eV": 2.68, "chemical_potential_of_the_replaced_atom_for_that_heat_from_its_element_eV": -0.69, "heat_of_solution_at_saturation_eV": 3.21, "change_of_volume_Å3_per_solute_atom": 19.5}, "ground_state": {"method": "r²SCAN", "program": "dft", "energy_above_hull_meV_per_atom": 0, "magnetic_order": "none"}, "notes_on_the_results": {"notes": ["Its heat of solution on Al is 2.68 eV, counted from fcc Sr (space group Fm-3m, ferromagnetic in r²SCAN, unlike the real metal; the moments lower that metal by about 8 meV per Sr atom). That is for the growth of the host that favours the solute most, with a chemical potential, counted from the element at 0 K, of −0.69 eV for Al, in equilibrium with solid Cu₁₀Al₃ (structure by analogy). The heat would be 3.84 eV on Cu2 and 3.95 eV on Cu1, in the growth that favours each. So those differences needn't be site preferences. The Sr prefers the site of Al to that of Cu2 by 1.20 eV where the host is grown poorest in Al, and the site of Al to that of Cu2 by 1.07 eV where it is poorest in Cu. At saturation the heat on Al is 3.21 eV, with chemical potentials, counted from the elements at 0 K, of −0.53 eV for Sr and −0.69 eV for Al, in equilibrium with solid Cu₁₀Al₃ (structure by analogy) and solid SrCu₇Al₆ (structure by analogy). That heat depends on how stable solid Cu₁₀Al₃ and solid SrCu₇Al₆ really are, for which only a predicted structure was used. The higher the heat at saturation, the less dissolves.", "With the Sr on Al, relaxing moves the nearest atoms: 12 Cu by 0.17 Å outwards on average. The Sr ends 0.03 Å off the site, and as nearest neighbours has 12 Cu at 2.70 to 2.77 Å. By the cell's stress and the host's bulk modulus, each atom of Sr would swell the crystal by 19.5 Å³, or 162% of a mean atom's volume. For the fixed cell's strain, 0.15 eV has been taken off its energy there. For a large misfit, larger cells changed the heats by up to 0.2 eV in our three tests, and may change them by more. This state has no moments, and no run started with one on the solute.", "On Cu2 the Sr would change the volume by +24.1 Å³, and has 8 Cu at 2.68 to 2.78 Å and 4 Al at 2.79 to 2.89 Å. On Cu1 it would change the volume by +24.3 Å³, and has 8 Cu at 2.66 to 2.79 Å and 4 Al at 2.79 to 2.91 Å.", "No site between the atoms was calculated. Each cell was relaxed again after the Sr had been pushed 0.3 Å off its place, so that no symmetry could hold it. That gained no more than 0.02 eV. A lower form may still have been missed. Zero-point motion and the entropy of vibrations are left out."]}, "run_times": {"this_property": ["Choice of a supercell: 3 s on 16 vCPUs (AMD EPYC).", "r²SCAN single point (8 atoms, 1,728 k-points): 33 s on 4 vCPUs (Intel Xeon 6975P-C).", "r²SCAN single point, 8 runs: from 13 s (8 atoms, 1,728 k-points) to 5.2 min (64 atoms, 6×6×6 k-mesh) on 16 vCPUs (AMD EPYC), summing to 21 min.", "r²SCAN relaxation in a fixed cell, 9 runs (64 atoms, 3×3×3 k-mesh): from 78 s (4 steps) to 2.5 min (5 steps) on 16 vCPUs (AMD EPYC), summing to 16 min.", "Together these used 9.8 vCPU-hours.", "Its runs, timed or not, include those on the perfect crystal, but not any shared ones behind its elements' energies and its competing phases."]}}